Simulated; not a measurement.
{"formula": "LaRhS3", "space_group": "Pnma", "property": "surface energy and band edges", "of": {"face": "(0 0 1)", "termination": "S, with La at 0.54 Å beneath it as cut"}, "method": {"name": "r²SCAN on a slab, with HSE06 for the band edges that are marked so", "program": "dft", "known_error": "In our tests on ten faces, ionisation energies were on average 0.4 eV off in HSE06 and 0.8 in r²SCAN, and up to 1.1 and 1.7 too low (MgO), and seven faces' affinities 0.3 and 0.4 eV off on average, and up to 0.9 and 1.2; the surface energy is untested."}, "notes": ["The cut breaks 20.0 La–S (2.98 to 3.11 Å) bonds per nm², for the two new faces together.", "The slab is bare and stoichiometric. A learned potential (PET-OMat) chose its cut and starting positions, from which r²SCAN relaxed it, with its middle held. A reconstruction may have been missed."], "caution": "Some of these results are doubtful; see the notes after them.", "values": {"surface_energy_J_per_m2": 0.89, "ionisation_energy_eV": 4.84, "electron_affinity_eV": 3.98, "ionisation_energy_hse06_eV": 5.06, "electron_affinity_hse06_eV": 3.78, "gap_at_face_eV": 0.86, "tensile_surface_stress_averaged_over_directions_N_per_m": 0.6, "outer_atoms_move_out_from_slab_middle_A": {"S": 0.1}}, "structure": {"cell": {"a": 7.827, "b": 3.829, "c": 13.073}, "sites": [["La", "4c", 0.0987, 0.25, 0.1708], ["Rh", "4c", 0.3307, 0.25, 0.9498], ["S", "4c", -0.002, 0.25, 0.4006], ["S", "4c", 0.1849, 0.25, 0.7879], ["S", "4c", 0.3395, 0.25, 0.5013]], "relaxed_in": "r²SCAN", "starting_structure": "a calculated one from the Alexandria database", "slab": {"atoms": 40, "thickness_A": 26.1, "surface_cell": {"a": 3.83, "b": 7.83, "gamma": 90.0}}}, "ground_state": {"method": "r²SCAN", "program": "dft", "energy_above_hull_meV_per_atom": 8, "magnetic_order": "none"}, "notes_on_the_results": {"notes": ["Those differ slightly, which adds to the error of any difference between the runs, and can by itself fail a check.", "The band edges in HSE06 rest on its gap for the crystal, of 1.28 eV. In our tests on eight semiconductors of Ru or Ir, HSE06's gaps were 0.3 eV wider than measured on average, and r²SCAN's were the nearer in six.", "The remaining notes are on the crystal's structure and ground state.", "At its size, the gap in r²SCAN is typically 20 to 40% too narrow, by our tests, and can be under half the real one."]}, "run_times": {"this_property": ["The learned potential PET-OMat, first guess at the structure, which DFT may not use (20 atoms): 8 s on 4 vCPUs (Intel Xeon).", "The learned potential PET-OMat, screening and relaxations of candidate slabs, 3 runs (at most 128 atoms): from 54 s (1 face) to 8.0 min (15 faces) on 16 vCPUs (AMD EPYC), summing to 10 min.", "r²SCAN relaxation in a fixed cell, 2 runs (cell with vacuum): 69 s (20 atoms, 18 k-points, 6 steps) and 85 s (40 atoms, 12 k-points, 4 steps) on 4 vCPUs (Intel Xeon).", "r²SCAN relaxation in a fixed cell, 4 runs (cell with vacuum): from 24 s (60 atoms, 12 k-points, 4 steps) to 1.9 min (60 atoms, 12 k-points, 7 steps) on 16 vCPUs, summing to 4.8 min.", "r²SCAN single point, 6 runs: from 23 s (20 atoms, 96 k-points) to 71 s (20 atoms, 32 k-points, cell with vacuum) on 4 vCPUs, summing to 3.9 min.", "r²SCAN single point, 6 runs (cell with vacuum): from 14 s (40 atoms, 10 k-points) to 65 s (60 atoms, 16 k-points) on 16 vCPUs (Intel Xeon), summing to 4.0 min.", "r²SCAN single point with band energies, 3 runs (cell with vacuum): from 1.7 min (40 atoms, 32 k-points, bands at 26 k-points) to 2.2 min (60 atoms, 16 k-points, bands at 21 k-points) on 16 vCPUs (Intel Xeon), summing to 6.1 min.", "r²SCAN single point with band energies, 2 runs (20 atoms, bands at 1 k-point): 35 s (42 k-points) and 44 s (64 k-points) on 4 vCPUs (Intel Xeon).", "HSE06 single point with band energies (20 atoms, 42 k-points, bands at 2 k-points): 83 s on 16 vCPUs (Intel Xeon).", "HSE06 single point (20 atoms, 42 k-points): 6.7 min on 16 vCPUs (AMD EPYC).", "HSE06 single point, 3 runs (cell with vacuum): from 87 s (20 atoms, 15 k-points) to 4.0 min (40 atoms, 10 k-points) on 16 vCPUs (Intel Xeon), summing to 9.3 min.", "Together these used 12 vCPU-hours.", "These runs were for 3 cuts of its faces together."]}}